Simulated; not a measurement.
{"conductor": "Ru (hcp)", "boundary": "(11-21)[1-100] symmetric tilt boundary", "disorientation_deg": 35, "guest": "O", "series": ["The resistance that guests add to the (11-21)[1-100] symmetric tilt boundary of Ru (hcp)", "The resistance that O adds to conductors' grain boundaries"], "method": "Landauer transmission at zero bias between two semi-infinite perfect crystals, from plane-wave PAW DFT in our DFT code, in r²SCAN, PBEsol and LAK (the meta-GGA of Lebeda, Aschebrock and Kümmel), all on one structure. The junction's potential comes from a slab of 78 atoms, with about 15 Å or more of each crystal, k-points that span 38 Å or more, a Gaussian smearing of 0.1 eV and no search for lower electronic states. The program then solved that slab again with Fermi–Dirac occupations at 300 K, on k-points that it chose for an error of 1% in the resistance (512 inequivalent ones in r²SCAN, where the table of runs counts the first run's). Each crystal's potential comes from a bulk run of its own. The plane waves fade out smoothly around 540 eV in r²SCAN, 510 eV in PBEsol and 570 eV in LAK. The conductance per area, G, is averaged over the electrons' energies at 300 K, with the atoms at rest, and is summed over 673 inequivalent k-points in r²SCAN, which the program refined. With G₁ and G₂ the perfect crystals' ballistic conductances, the specific resistance is 1/G − (1/G₁ + 1/G₂)/2, a formula that takes the arriving electrons' directions to be randomised. 1 fΩ m² is 10⁻¹⁵ Ω m². Those sizes and methods are of the cell with 4.77 guests per nm². The clean boundary has the same cutoffs, in its own repeat.", "structure_found_by": "The clean boundary is flat, ordered and at 0 K. 2,897 trials on interatomic potentials, ranked by the learned potential PET-MAD, proposed its forms. r²SCAN relaxed the best in a periodic bicrystal, whose boundaries are about 13 Å apart, and this is the lowest that ended soundly, or the simplest that ties with it. It was then set between two perfect crystals at r²SCAN's lattice, which were held at the offset of that bicrystal's grains, and r²SCAN relaxed the 20 Å between them again, in a slab with about 7 Å or more of each. At 1.19 guests per nm², a learned potential proposed the guest's sites, r²SCAN relaxed 23 of them, and the lowest sound one was taken. Each denser cell starts from that site in a smaller repeat, with no new search, so it needn't be the lowest form at its coverage, and whether it would form wasn't calculated. Every cell was relaxed as a bicrystal with guests at one of its two boundaries, whose grains could part and slide, and then between perfect crystals as the clean one was. The guests are an ordered array, and not a random one. The dilute guest had no moment over 0.1 μB, so no cell has spin.", "tests": "On 15 ordered grain boundaries in 11 conductors, 25 Å of each crystal in the slab changed the resistance by at most 0.5%. Relaxing a region about 10 Å thicker around each of those boundaries changed its resistance by at most 2%. As a second code, SIESTA with TBtrans repeated 200 of our smaller ordered boundaries in PBEsol, on the same structures and by the same formula. Of those, 95 had a guest, and 183 were drawn at random. It gave no result on 2 more. Our DFT code's whole resistance differed from SIESTA's by a median 1.3%, and by at most 20%. In seven null tests, in which the guest was the host's own atom in a shaken supercell, the resistance came within 1.5% of the clean boundary's, and our margin for a real change is twice that. Without the refined run, what the guests add in the main method moved by a median 0.2% of the clean boundary's resistance, and by at most 3%, in 51 cells of 19 cases. A null test at copper's coherent twin was then 3.6% off, so without that run the margin is 7% at a boundary that reflects under a tenth.", "lab_check": "We found no usable measurement of what a known amount of an impurity adds to a boundary's resistance. On elemental metals' clean boundaries this method missed its lab check, as in earlier studies, since real polycrystals resisted up to several times as much.", "the_dilute_site": {"about": "In r²SCAN, PBEsol and RPBE, on r²SCAN's structures, scaled to each method's lattice, at a fixed length and at 0 K. A negative energy favours the boundary over the guest's lowest site in the bulk. In 20 tests, twice the area moved such an energy by about 0.04 eV on average (3 to 6% of the mean size), and by 0.2 eV at most. The lab check above isn't of these energies.", "sort": "an added atom", "distance_from_the_boundary's_plane_A": 0.67, "segregation_energy_eV": {"r²SCAN": -0.6, "PBEsol": -0.64, "RPBE": -0.56}}, "by_coverage": [{"guests_per_nm2": 1.19, "guests'_spacing_along_their_rows_and_between_those_A": [9.4, 9.0], "doubts": ["Some of these results are doubtful; see the notes after them."], "results": {"r²SCAN": {"specific_resistance_fOhm_m2": 0.506, "conductance_per_fOhm_m2": 0.8738, "perfect_crystal's_ballistic_conductance_per_fOhm_m2": 1.57, "percent_of_channels_reflected": 44.2, "program's_estimate_of_the_k_sum's_error_in_the_conductance_percent": 0.9}, "PBEsol": {"specific_resistance_fOhm_m2": 0.509, "conductance_per_fOhm_m2": 0.8697, "perfect_crystal's_ballistic_conductance_per_fOhm_m2": 1.56, "percent_of_channels_reflected": 44.3, "program's_estimate_of_the_k_sum's_error_in_the_conductance_percent": 0.9}, "LAK": {"specific_resistance_fOhm_m2": 0.51, "conductance_per_fOhm_m2": 0.8714, "perfect_crystal's_ballistic_conductance_per_fOhm_m2": 1.57, "percent_of_channels_reflected": 44.4, "program's_estimate_of_the_k_sum's_error_in_the_conductance_percent": 0.9}}, "clean_boundary's_specific_resistance_fOhm_m2": {"r²SCAN": 0.396, "PBEsol": 0.398, "LAK": 0.398}, "added_resistance_fOhm_m2": {"r²SCAN": 0.11, "PBEsol": 0.111, "LAK": 0.111}, "added_as_percent_of_the_clean": {"r²SCAN": 28, "PBEsol": 28, "LAK": 28}, "agreement": "All 3 methods with a value have it raise the resistance, by 28%.", "in_r²SCAN": {"guest's_neighbours_within_1.25_times_its_shortest_bonds_A": {"Ru": [1.93, 1.93, 1.94, 1.98]}, "widening_over_the_clean_boundary_A": 0.06, "grains'_slide_from_the_start_A": 0.09, "largest_change_in_a_distance_under_3.5_A_from_the_start_A": 0.2, "guest's_Bader_charge_e": -0.99}, "notes_on_the_results": {"doubts": ["In r²SCAN and LAK this cell or the clean one lacks the second, refined self-consistent run, so their difference is less sure."]}}, {"guests_per_nm2": 2.39, "guests'_spacing_along_their_rows_and_between_those_A": [5.0, 8.3], "results": {"r²SCAN": {"specific_resistance_fOhm_m2": 0.559, "conductance_per_fOhm_m2": 0.8353, "perfect_crystal's_ballistic_conductance_per_fOhm_m2": 1.57, "percent_of_channels_reflected": 46.7, "program's_estimate_of_the_k_sum's_error_in_the_conductance_percent": 0.8}, "PBEsol": {"specific_resistance_fOhm_m2": 0.558, "conductance_per_fOhm_m2": 0.8337, "perfect_crystal's_ballistic_conductance_per_fOhm_m2": 1.56, "percent_of_channels_reflected": 46.6, "program's_estimate_of_the_k_sum's_error_in_the_conductance_percent": 0.8}, "LAK": {"specific_resistance_fOhm_m2": 0.566, "conductance_per_fOhm_m2": 0.8311, "perfect_crystal's_ballistic_conductance_per_fOhm_m2": 1.57, "percent_of_channels_reflected": 47.1, "program's_estimate_of_the_k_sum's_error_in_the_conductance_percent": 0.8}}, "clean_boundary's_specific_resistance_fOhm_m2": {"r²SCAN": 0.396, "PBEsol": 0.398, "LAK": 0.398}, "added_resistance_fOhm_m2": {"r²SCAN": 0.163, "PBEsol": 0.161, "LAK": 0.168}, "added_as_percent_of_the_clean": {"r²SCAN": 41, "PBEsol": 40, "LAK": 42}, "agreement": "All 3 methods with a value have it raise the resistance, by 40% to 42%.", "in_r²SCAN": {"guest's_neighbours_within_1.25_times_its_shortest_bonds_A": {"Ru": [1.92, 1.94, 1.95, 1.98]}, "widening_over_the_clean_boundary_A": 0.15, "grains'_slide_from_the_start_A": 0.16, "largest_change_in_a_distance_under_3.5_A_from_the_start_A": 0.25, "guest's_Bader_charge_e": -1.0}}, {"guests_per_nm2": 4.77, "guests'_spacing_along_their_rows_and_between_those_A": [4.7, 4.5], "doubts": ["Some of these results are doubtful; see the notes after them."], "results": {"r²SCAN": {"specific_resistance_fOhm_m2": 0.735, "conductance_per_fOhm_m2": 0.7292, "perfect_crystal's_ballistic_conductance_per_fOhm_m2": 1.57, "percent_of_channels_reflected": 53.6, "program's_estimate_of_the_k_sum's_error_in_the_conductance_percent": 0.8}, "PBEsol": {"specific_resistance_fOhm_m2": 0.734, "conductance_per_fOhm_m2": 0.728, "perfect_crystal's_ballistic_conductance_per_fOhm_m2": 1.56, "percent_of_channels_reflected": 53.4, "program's_estimate_of_the_k_sum's_error_in_the_conductance_percent": 0.8}, "LAK": {"specific_resistance_fOhm_m2": 0.735, "conductance_per_fOhm_m2": 0.7296, "perfect_crystal's_ballistic_conductance_per_fOhm_m2": 1.57, "percent_of_channels_reflected": 53.6, "program's_estimate_of_the_k_sum's_error_in_the_conductance_percent": 0.7}}, "clean_boundary's_specific_resistance_fOhm_m2": {"r²SCAN": 0.396, "PBEsol": 0.398, "LAK": 0.398}, "added_resistance_fOhm_m2": {"r²SCAN": 0.339, "PBEsol": 0.336, "LAK": 0.337}, "added_as_percent_of_the_clean": {"r²SCAN": 86, "PBEsol": 84, "LAK": 85}, "agreement": "All 3 methods with a value have it raise the resistance, by 84% to 86%.", "in_r²SCAN": {"guest's_neighbours_within_1.25_times_its_shortest_bonds_A": {"Ru": [1.98, 1.98, 1.99, 1.99]}, "widening_over_the_clean_boundary_A": 0.38, "grains'_slide_from_the_start_A": 0.35, "largest_change_in_a_distance_under_3.5_A_from_the_start_A": 0.8, "guest's_Bader_charge_e": -0.99}, "notes_on_the_results": {"doubts": ["From its start at the searched site the grains slid by 0.3 Å, and neighbours' distances changed by up to 0.8 Å. So the boundary has changed its form, and the added resistance includes that."]}}], "the_boundary": {"about": "In r²SCAN, for the clean boundary in the periodic bicrystal. A bond joins atoms within 3.24 Å. An atom is disturbed if its neighbours lie, as a root mean square, over a tenth of the shortest bond from their places in either grain.", "lattice_constants_A": [2.704, 2.704, 4.262], "energy_J_m2": 0.995, "excess_volume_A3_per_A2": 0.05, "repeat's_area_A2": 20.9, "the_boundary's_plane_is": "no mirror or glide plane", "disturbed_atoms_per_nm2": 23.9, "net_bonds_missing_per_nm2": 0.0, "shortest_distances_A": {"bicrystal": {"Ru–Ru": 2.52}, "bulk": {"Ru–Ru": 2.64}}}, "structure_at_4.77_guests_per_nm2": {"guest's_place_among_the_atoms_between_counted_from_0": 16, "repeat_in_the_plane_A": [[4.6836, 0.0, 0.0], [-2.3418, 4.4716, 0.0]], "lower_crystal": {"fills_the_heights_below_A": 2.939, "vectors_A": [[4.6836, 0.0, 0.0], [-2.3418, 4.4716, 0.0], [-2.3418, 0.4088, 1.2888]], "atoms_A": [["Ru", 0.97, 1.961, 5.839], ["Ru", 2.531, -0.071, 6.484]]}, "atoms_between_A": [["Ru", 0.968, 1.143, 3.261], ["Ru", 0.189, 3.586, 3.908], ["Ru", 3.31, 1.555, 4.554], ["Ru", 2.531, 3.994, 5.198], ["Ru", 0.974, 1.96, 5.838], ["Ru", 0.191, 4.4, 6.484], ["Ru", 3.305, 2.37, 7.117], ["Ru", 0.192, 0.347, 7.77], ["Ru", 0.972, 2.787, 8.438], ["Ru", 2.537, 0.767, 9.081], ["Ru", -1.36, 3.194, 9.68], ["Ru", 0.165, 1.141, 10.358], ["Ru", 1.001, 3.546, 10.96], ["Ru", 2.515, 1.574, 11.599], ["Ru", -1.34, 3.952, 12.193], ["Ru", 0.179, 1.909, 13.148], ["O", 2.519, 0.348, 13.151], ["Ru", 1.697, 3.955, 14.106], ["Ru", 2.526, 1.577, 14.7], ["Ru", -0.644, 3.549, 15.339], ["Ru", 0.193, 1.143, 15.942], ["Ru", 1.718, 3.197, 16.62], ["Ru", 2.505, 0.77, 17.218], ["Ru", -0.615, 2.79, 17.861], ["Ru", 0.165, 0.35, 18.529], ["Ru", 1.736, 2.373, 19.182], ["Ru", 0.166, 4.403, 19.815], ["Ru", -0.616, 1.963, 20.461], ["Ru", 2.51, 3.997, 21.101], ["Ru", 1.731, 1.558, 21.745], ["Ru", 0.168, 3.589, 22.391], ["Ru", 4.073, 1.146, 23.038]], "upper_crystal": {"fills_the_heights_above_A": 23.36, "vectors_A": [[-4.6836, 0.0, 0.0], [2.3418, -4.4716, 0.0], [2.3418, -0.4088, 1.2888]], "atoms_A": [["Ru", 4.071, -2.099, 19.171], ["Ru", 2.509, -0.068, 19.816]]}}, "run_times": ["r²SCAN relaxation between two leads, in our DFT code, 4 runs (53 to 213 atoms): 9 to 39 s each on one H200.", "r²SCAN relaxation of a bicrystal and its third vector, in our DFT code, 2 runs (160 to 161 atoms): 17 to 27 s each on one H200.", "transmission in our DFT code, with no result as it passed its time limit, 2 runs: 7,204 s each on one H200.", "r²SCAN transmission in our DFT code, in which at least one calculation stopped for want of memory: 949 s on 32 vCPUs (AMD EPYC).", "r²SCAN transmission in our DFT code, 4 runs (77 to 309 atoms): 258 to 681 s each on one H200.", "PBEsol transmission in our DFT code, 4 runs (77 to 309 atoms): 215 to 7,120 s each on one H200.", "LAK transmission in our DFT code, in which at least one calculation stopped for want of memory: 278 s on 32 vCPUs (AMD EPYC).", "LAK transmission in our DFT code, 4 runs (77 to 309 atoms): 270 to 942 s each on one H200.", "r²SCAN relaxation of a bicrystal and its third vector, in our DFT code, 2 runs (80 to 81 atoms): 11 to 14 s each on one H100.", "r²SCAN relaxation of a bicrystal and its third vector, in our DFT code, 2 runs (40 to 41 atoms): 49 to 270 s each on 16 vCPUs (AMD EPYC)."]}